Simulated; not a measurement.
{"material": "amorphous Al₅₈B₂₃Si₁₉ oxide", "nominal_atomic_percent": {"Al": 22.35, "B": 8.86, "O": 61.46, "Si": 7.32}, "how_its_cells_were_made": "The learned potential PET-MAD-S 1.6 cooled 6 melts of about 101 atoms (starting temperature 3600 to 4000 K) at 100 to 110 K/ps, with its pressure corrected to DFT's, to 45% of their starting temperature, and then to 300 K in a few ps. VASP, in r²SCAN+rVV10 without spin, then relaxed each glass's atoms and volume at 0 K. Springs kept the hot anions from pairing. So fast a quench leaves more disorder than a real glass has, and the composition may really crystallise or unmix.", "cell": "Number 6 of 6. One cell's values scatter about the glass's.", "atoms_in_the_cell": {"Al": 23, "B": 9, "O": 62, "Si": 7}, "structure": {"method": "A learned potential's quench, last relaxed in r²SCAN+rVV10 by our DFT code.", "cubic_cell_side_angstrom": 10.68, "positions_angstrom": {"Al": [[6.92, 7.88, 5.76], [1.21, 6.3, 3.45], [7.18, 10.07, 10.41], [9.22, 3.87, 5.78], [2.64, 8.61, 3.1], [9.45, 10.24, 6.36], [3.23, 2.15, 8.49], [4.81, 4.5, 5.43], [7.42, 6.52, 2.5], [5.41, 10.6, 2.52], [2.13, 3.72, 2.06], [8.58, 5.84, 7.76], [3.75, 4.77, 10.37], [0.25, 3.68, 7.89], [6.2, 2.7, 6.88], [1.16, 1.96, 6.12], [5.96, 5.8, 8.12], [4.89, 0.07, 8.35], [9.34, 7.47, 10.67], [9.7, 4.25, 2.6], [1.36, 10.11, 5.43], [4.35, 5.81, 2.64], [7.13, 2.01, 0.91]], "B": [[3.73, 8.72, 1.0], [10.55, 8.14, 4.1], [8.69, 6.23, 4.4], [6.61, 4.56, 10.03], [1.52, 5.37, 9.13], [5.73, 7.8, 0.85], [1.43, 8.37, 0.01], [7.49, 10.23, 4.48], [9.18, 8.4, 8.61]], "O": [[9.09, 0.69, 7.68], [10.5, 9.08, 5.04], [2.83, 3.12, 3.51], [5.83, 4.45, 6.92], [6.28, 10.1, 8.96], [8.47, 6.67, 1.16], [3.29, 4.84, 6.17], [2.64, 9.56, 4.47], [0.51, 4.5, 9.62], [8.87, 5.6, 5.63], [6.73, 8.64, 0.74], [0.9, 8.08, 3.17], [1.78, 8.77, 9.43], [9.47, 8.82, 7.42], [8.13, 1.04, 10.34], [1.64, 2.44, 7.79], [5.2, 8.13, 5.75], [5.74, 6.73, 1.8], [0.09, 0.68, 5.64], [6.56, 9.89, 3.61], [1.26, 2.8, 0.82], [7.43, 5.18, 9.1], [7.5, 7.13, 4.24], [7.3, 2.43, 8.24], [4.8, 1.67, 7.64], [3.53, 4.73, 1.46], [1.48, 10.06, 7.18], [10.01, 2.45, 9.35], [8.35, 0.63, 4.39], [1.29, 5.39, 7.74], [7.63, 2.84, 5.51], [0.74, 4.85, 2.56], [5.23, 5.26, 3.97], [4.41, 1.04, 3.3], [4.64, 6.86, 8.03], [3.51, 3.25, 9.7], [4.49, 7.98, 0.19], [9.4, 6.99, 8.9], [3.18, 0.4, 9.1], [2.49, 5.89, 9.83], [0.33, 7.75, 0.37], [9.29, 4.27, 7.58], [9.5, 3.07, 3.94], [9.47, 3.62, 0.99], [7.21, 6.86, 7.19], [7.35, 2.32, 2.64], [4.9, 2.73, 5.25], [6.17, 0.49, 1.01], [8.74, 9.0, 9.82], [2.65, 7.43, 6.54], [2.62, 1.37, 5.38], [0.21, 3.39, 6.08], [7.77, 9.5, 5.64], [5.37, 5.23, 9.88], [9.84, 6.99, 3.91], [4.2, 9.26, 2.18], [6.76, 3.55, 0.2], [2.35, 8.75, 1.03], [3.91, 9.33, 7.7], [1.13, 5.92, 5.12], [8.4, 5.25, 3.28], [2.96, 6.82, 3.05]], "Si": [[8.1, 2.2, 4.03], [3.7, 2.02, 4.33], [10.65, 3.27, 10.66], [4.16, 7.87, 6.92], [2.43, 9.79, 8.39], [2.13, 5.89, 6.34], [8.57, 1.64, 8.83]]}}, "density": {"method": "The volume that VASP's r²SCAN+rVV10 gave after the learned potential's quench.", "known_error": "It was 4% from the measured density (root mean square) in 45 oxide glasses and dense films.", "g_per_cm3": 2.6}, "thermal_conductivity": {"method": "Calculated by the harmonic theory of Allen and Feldman, in r²SCAN+rVV10 without spin, by our plane-wave PAW DFT code. That relaxed the cell's atoms again at its volume, to 0.003 eV/Å, and found its force constants by perturbation theory, at 500 eV and Γ. They were interpolated to 4×4×4 wavevectors, with the long-ranged forces of the Born charges. A mode's diffusivity sums its couplings to the others by the heat flux, and we gave that sum's delta function a Gaussian's standard deviation of 1.6 meV, which is four spacings of the lower half of the modes. The modes have Bose–Einstein statistics, and the structure is frozen at every temperature. Anharmonicity, the long free paths of sound waves, any electrons' heat and a film's interfaces are left out.", "known_error": "It usually reads low, and it failed its check on films. For about 55 bulk oxide glasses at room temperature, it gave a median 0.8 of the measured value, and 0.65 to 1.1 for eight in ten. About a quarter of those were measured as diffusivities, which we multiplied by our own heat capacities. For 19 oxide and nitride films the median was 0.8 too, but that range was 0.5 to 1.6, and it predicted the changes between one laboratory's films no better than assuming none. In–Zn and In–Ga–Zn oxides read 0.45 to 0.75, and no oxide of Hf or Zr could be checked. Other temperatures are nearly unchecked, and the cold values can be much lower still, as Si₃N₄'s was at 100 K.", "at_300_k_w_per_m_k": 1.03, "along_x_y_and_z_at_300_k_w_per_m_k": [1.05, 0.972, 1.08], "by_temperature_w_per_m_k": {"100 K": 0.471, "150 K": 0.684, "200 K": 0.839, "250 K": 0.952, "300 K": 1.03, "400 K": 1.14, "500 K": 1.21, "600 K": 1.25}}, "dielectric_response": {"method": "Perturbation theory in r²SCAN+rVV10 by our DFT code, on a shifted 2×2×2 mesh, with the ions' part from the harmonic modes at Γ. One soft mode can dominate that part in a cell.", "known_error": "These weren't themselves checked against measurements. In 356 oxide cells both constants were a median 2% above those of a method in VASP, whose static constant erred by about 25% against measured oxides. That one was 1.6 to 1.8 times too high for five of nine films with much La or Zr, and only 0.4 to 0.6 of the four highest measured constants, those of Nb₂O₅, SrTa₂O₆, LaLuO₃ and a bismuth borate.", "electronic_dielectric_constant": 2.49, "static_dielectric_constant": 8.96, "mean_born_charges_e": {"Al": 2.74, "B": 2.16, "O": -1.69, "Si": 3.17}}, "run_times": ["r²SCAN+rVV10 relaxation, perturbation theory with a field and Allen–Feldman sums in our DFT code (101 atoms): 401 s on 16 vCPUs (AMD EPYC)."]}